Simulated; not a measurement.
{"series": "Quadrupole couplings: single H atoms in oxygen vacancies in amorphous In–Ga–Zn oxides with In:Ga = 5:1", "what_changes": "Zn's share of the cations, and the rate of cooling where the members' names differ in it", "about": "These values are gathered from the members' own records, and the series may have further members that aren't given here. A pair of members is compared in the methods that have both. The methods disagree on it if two put it in opposite orders, each by more than any stated margin, and it's otherwise too close to tell if one is within that margin. Signs are counted likewise. A percentage is null where the mean size is within the margin. Agreement between methods doesn't show that they're right.", "quantities": [{"quantity": "the mean over a film of the size of ²H's C_Q at an H on metal at charge +1, in MHz", "methods_and_checks": ["Plane-wave PAW DFT in VASP 6.6.1, with the potentials In_d, Ga_d_GW, Zn, O and H, at 450 eV, in a periodic amorphous cell of about 72 metal atoms, made self-consistent at the one k-point (¼, ¼, ¼). Each run begins with a rough one in PBEsol, which in a charged cell gives a BRMIX warning, as it starts from neutral atoms. Every run is a single point at a structure that r²SCAN relaxed in our DFT code, in a cell that a learned potential had quenched. A defect's structure is a minimum from a search about one site. It needn't be the lowest there, nor its charge the stable one. The cell has one defect for about 100 O, and a uniform background cancels any charge. Its O are matched to the perfect film's by the least movement, which also names any vacant site, and a distance from the defect is from the nearest of that site and its H. r²SCAN and LAK are meta-GGAs, and HSE06 is a screened hybrid. A quadrupole coupling, as NMR sees it, is C_Q = eQV_zz/h, where V_zz is the largest principal value in size of the electric field gradient at the nucleus, with the atoms at rest and no spin. η is that tensor's asymmetry, from 0 to 1, and near 1 the sign of C_Q means little. Q is 2.85783 for ²H, −25.58 for ¹⁷O, 772 for ¹¹⁵In, 107 for ⁷¹Ga and 122 for ⁶⁷Zn, in mb (Pyykkö, Mol. Phys. 116, 1328, 2018), the last good to 8%. The cores are frozen, so their polarisation is left out. The atoms described are any H, any hydroxyl's O, the nearest metal to any H on metal and, where electrons are trapped, the nearby metal or pair of metals whose spheres gain most s electrons in r²SCAN. Beside an H, those must also match the metals that hold the electrons in our DFT code. If that leaves no O or no metal, the most changed one is added, which is that within 4 Å whose 1s level the defect moves most, up or down. In, Ga and Zn count as bonded to O within 2.65, 2.35 and 2.5 Å, and to H within 2.45, 2.2 and 2.25, and H to O within 1.3. Against PySCF's r²SCAN with all electrons in 11 small molecules, the gradients at In, Ga and Zn were on average 10 to 12% too small with the usual potentials, and 2 to 4% with semicore ones, which free the next s and p shells. With either they were about 4% too small at O, and 3% too large at H. In four cells of amorphous InGaZnO₄, semicore potentials raised In's by 10%, Ga's by 9% and Zn's by 4%. No value here is corrected for that. In five defects' cells with the usual potentials, a cutoff of 600 eV or four k-points moved an element's in r²SCAN by under 1% on average. No larger cell was tried, and no second code has repeated a film. Against seven measured couplings of Zn, Ga and O in crystalline oxides and hydroxides, r²SCAN's median miss was 20%, which misses our bar of 15%, LAK's 20% and HSE06's 18%. r²SCAN's were 20 to 26% too small at three Ga, 43% at the one Zn, and up to 17% too large at three O. With semicore potentials, which we tried afterwards, its median miss was 18%. We found none at In or H, or in a film. Sites with no such form, which can be most of them, give no value. Two sites that lead to one form count once, and a quantity is over those that have it in all its methods. The methods share their atoms, so they can agree on a difference that is only the sample's scatter."], "members": [{"member": "In:Ga:Zn = 5:1:3, cooled at 10 K/ps", "note": "Over 18 values, with a standard error of about 0.002. In 2, the form relaxes to another structure in HSE06. In 2, the form leaves a lasting rearrangement of the film.", "r²SCAN": 0.054, "LAK": 0.056, "HSE06": 0.056}, {"member": "In:Ga:Zn = 5:1:6, cooled at 10 K/ps", "note": "Over 21 values, with a standard error of about 0.003. In 4, the form leaves a lasting rearrangement of the film. In 1, the form lies over another that a wider search found at its site.", "r²SCAN": 0.055, "LAK": 0.057, "HSE06": 0.057}], "agreement": {"margin": 0.004, "all methods": {"on_each_member's_sign": {"agree": 2, "disagree": 0}, "on_each_pair's_order": {"agree": 0, "disagree": 0, "too_close_to_tell": 1}}, "LAK against r²SCAN": {"on_each_member's_sign": {"agree": 2, "disagree": 0}, "on_each_pair's_order": {"agree": 0, "disagree": 0, "too_close_to_tell": 1}, "mean_difference": 0.002, "mean_absolute_difference_as_percent_of_the_mean_size": 3.7, "mean_absolute_difference_in_changes_between_members_as_percent_of_their_mean_size": null}, "HSE06 against r²SCAN": {"on_each_member's_sign": {"agree": 2, "disagree": 0}, "on_each_pair's_order": {"agree": 0, "disagree": 0, "too_close_to_tell": 1}, "mean_difference": 0.002, "mean_absolute_difference_as_percent_of_the_mean_size": 3.7, "mean_absolute_difference_in_changes_between_members_as_percent_of_their_mean_size": null}}}, {"quantity": "the mean over a film of the size of ²H's C_Q at an H on metal at charge −1 (with two electrons trapped on metals), in MHz", "methods_and_checks": ["Plane-wave PAW DFT in VASP 6.6.1, with the potentials In_d, Ga_d_GW, Zn, O and H, at 450 eV, in a periodic amorphous cell of about 72 metal atoms, made self-consistent at the one k-point (¼, ¼, ¼). Each run begins with a rough one in PBEsol, which in a charged cell gives a BRMIX warning, as it starts from neutral atoms. Every run is a single point at a structure that r²SCAN relaxed in our DFT code, in a cell that a learned potential had quenched. A defect's structure is a minimum from a search about one site. It needn't be the lowest there, nor its charge the stable one. The cell has one defect for about 100 O, and a uniform background cancels any charge. Its O are matched to the perfect film's by the least movement, which also names any vacant site, and a distance from the defect is from the nearest of that site and its H. r²SCAN and LAK are meta-GGAs, and HSE06 is a screened hybrid. A quadrupole coupling, as NMR sees it, is C_Q = eQV_zz/h, where V_zz is the largest principal value in size of the electric field gradient at the nucleus, with the atoms at rest and no spin. η is that tensor's asymmetry, from 0 to 1, and near 1 the sign of C_Q means little. Q is 2.85783 for ²H, −25.58 for ¹⁷O, 772 for ¹¹⁵In, 107 for ⁷¹Ga and 122 for ⁶⁷Zn, in mb (Pyykkö, Mol. Phys. 116, 1328, 2018), the last good to 8%. The cores are frozen, so their polarisation is left out. The atoms described are any H, any hydroxyl's O, the nearest metal to any H on metal and, where electrons are trapped, the nearby metal or pair of metals whose spheres gain most s electrons in r²SCAN. Beside an H, those must also match the metals that hold the electrons in our DFT code. If that leaves no O or no metal, the most changed one is added, which is that within 4 Å whose 1s level the defect moves most, up or down. In, Ga and Zn count as bonded to O within 2.65, 2.35 and 2.5 Å, and to H within 2.45, 2.2 and 2.25, and H to O within 1.3. Against PySCF's r²SCAN with all electrons in 11 small molecules, the gradients at In, Ga and Zn were on average 10 to 12% too small with the usual potentials, and 2 to 4% with semicore ones, which free the next s and p shells. With either they were about 4% too small at O, and 3% too large at H. In four cells of amorphous InGaZnO₄, semicore potentials raised In's by 10%, Ga's by 9% and Zn's by 4%. No value here is corrected for that. In five defects' cells with the usual potentials, a cutoff of 600 eV or four k-points moved an element's in r²SCAN by under 1% on average. No larger cell was tried, and no second code has repeated a film. Against seven measured couplings of Zn, Ga and O in crystalline oxides and hydroxides, r²SCAN's median miss was 20%, which misses our bar of 15%, LAK's 20% and HSE06's 18%. r²SCAN's were 20 to 26% too small at three Ga, 43% at the one Zn, and up to 17% too large at three O. With semicore potentials, which we tried afterwards, its median miss was 18%. We found none at In or H, or in a film. Sites with no such form, which can be most of them, give no value. Two sites that lead to one form count once, and a quantity is over those that have it in all its methods. The methods share their atoms, so they can agree on a difference that is only the sample's scatter."], "members": [{"member": "In:Ga:Zn = 5:1:3, cooled at 10 K/ps", "note": "Over 18 values, with a standard error of about 0.004. In 15, the form is shallow in r²SCAN, and may ionise in a larger cell. In 13, the form lies over another that a wider search found at its site. In 18, the form is of a sort that in HSE06 is almost never as stable as charge +1, except in Ga-rich films with no In.", "r²SCAN": 0.056, "LAK": 0.058, "HSE06": 0.058}, {"member": "In:Ga:Zn = 5:1:6, cooled at 10 K/ps", "note": "Over 28 values, with a standard error of about 0.003. In 23, the form is shallow in r²SCAN, and may ionise in a larger cell. In 28, the form is of a sort that in HSE06 is almost never as stable as charge +1, except in Ga-rich films with no In. In 4, the form leaves a lasting rearrangement of the film. In 18, the form lies over another that a wider search found at its site. In 3, the form relaxes to another structure in HSE06.", "r²SCAN": 0.06, "LAK": 0.062, "HSE06": 0.062}], "agreement": {"margin": 0.005, "all methods": {"on_each_member's_sign": {"agree": 2, "disagree": 0}, "on_each_pair's_order": {"agree": 0, "disagree": 0, "too_close_to_tell": 1}}, "LAK against r²SCAN": {"on_each_member's_sign": {"agree": 2, "disagree": 0}, "on_each_pair's_order": {"agree": 0, "disagree": 0, "too_close_to_tell": 1}, "mean_difference": 0.002, "mean_absolute_difference_as_percent_of_the_mean_size": 3.4, "mean_absolute_difference_in_changes_between_members_as_percent_of_their_mean_size": null}, "HSE06 against r²SCAN": {"on_each_member's_sign": {"agree": 2, "disagree": 0}, "on_each_pair's_order": {"agree": 0, "disagree": 0, "too_close_to_tell": 1}, "mean_difference": 0.002, "mean_absolute_difference_as_percent_of_the_mean_size": 3.4, "mean_absolute_difference_in_changes_between_members_as_percent_of_their_mean_size": null}}}, {"quantity": "the mean over a film of the size of ¹¹⁵In's C_Q at a metal with a share of the trapped electrons at charge −1 (with two electrons trapped on metals), in MHz", "methods_and_checks": ["Plane-wave PAW DFT in VASP 6.6.1, with the potentials In_d, Ga_d_GW, Zn, O and H, at 450 eV, in a periodic amorphous cell of about 72 metal atoms, made self-consistent at the one k-point (¼, ¼, ¼). Each run begins with a rough one in PBEsol, which in a charged cell gives a BRMIX warning, as it starts from neutral atoms. Every run is a single point at a structure that r²SCAN relaxed in our DFT code, in a cell that a learned potential had quenched. A defect's structure is a minimum from a search about one site. It needn't be the lowest there, nor its charge the stable one. The cell has one defect for about 100 O, and a uniform background cancels any charge. Its O are matched to the perfect film's by the least movement, which also names any vacant site, and a distance from the defect is from the nearest of that site and its H. r²SCAN and LAK are meta-GGAs, and HSE06 is a screened hybrid. A quadrupole coupling, as NMR sees it, is C_Q = eQV_zz/h, where V_zz is the largest principal value in size of the electric field gradient at the nucleus, with the atoms at rest and no spin. η is that tensor's asymmetry, from 0 to 1, and near 1 the sign of C_Q means little. Q is 2.85783 for ²H, −25.58 for ¹⁷O, 772 for ¹¹⁵In, 107 for ⁷¹Ga and 122 for ⁶⁷Zn, in mb (Pyykkö, Mol. Phys. 116, 1328, 2018), the last good to 8%. The cores are frozen, so their polarisation is left out. The atoms described are any H, any hydroxyl's O, the nearest metal to any H on metal and, where electrons are trapped, the nearby metal or pair of metals whose spheres gain most s electrons in r²SCAN. Beside an H, those must also match the metals that hold the electrons in our DFT code. If that leaves no O or no metal, the most changed one is added, which is that within 4 Å whose 1s level the defect moves most, up or down. In, Ga and Zn count as bonded to O within 2.65, 2.35 and 2.5 Å, and to H within 2.45, 2.2 and 2.25, and H to O within 1.3. Against PySCF's r²SCAN with all electrons in 11 small molecules, the gradients at In, Ga and Zn were on average 10 to 12% too small with the usual potentials, and 2 to 4% with semicore ones, which free the next s and p shells. With either they were about 4% too small at O, and 3% too large at H. In four cells of amorphous InGaZnO₄, semicore potentials raised In's by 10%, Ga's by 9% and Zn's by 4%. No value here is corrected for that. In five defects' cells with the usual potentials, a cutoff of 600 eV or four k-points moved an element's in r²SCAN by under 1% on average. No larger cell was tried, and no second code has repeated a film. Against seven measured couplings of Zn, Ga and O in crystalline oxides and hydroxides, r²SCAN's median miss was 20%, which misses our bar of 15%, LAK's 20% and HSE06's 18%. r²SCAN's were 20 to 26% too small at three Ga, 43% at the one Zn, and up to 17% too large at three O. With semicore potentials, which we tried afterwards, its median miss was 18%. We found none at In or H, or in a film. Sites with no such form, which can be most of them, give no value. Two sites that lead to one form count once, and a quantity is over those that have it in all its methods. The methods share their atoms, so they can agree on a difference that is only the sample's scatter."], "members": [{"member": "In:Ga:Zn = 5:1:3, cooled at 10 K/ps", "note": "Over 30 values, with a standard error of about 16. In 25, the form is shallow in r²SCAN, and may ionise in a larger cell. In 23, the form lies over another that a wider search found at its site. In 30, the form is of a sort that in HSE06 is almost never as stable as charge +1, except in Ga-rich films with no In.", "r²SCAN": 249.0, "LAK": 257.0, "HSE06": 265.0}, {"member": "In:Ga:Zn = 5:1:6, cooled at 10 K/ps", "note": "Over 29 values, with a standard error of about 18. In 21, the form is shallow in r²SCAN, and may ionise in a larger cell. In 7, the form leaves a lasting rearrangement of the film. In 20, the form lies over another that a wider search found at its site. In 29, the form is of a sort that in HSE06 is almost never as stable as charge +1, except in Ga-rich films with no In. In 4, the form relaxes to another structure in HSE06.", "r²SCAN": 263.0, "LAK": 270.0, "HSE06": 279.0}], "agreement": {"margin": 25.0, "all methods": {"on_each_member's_sign": {"agree": 2, "disagree": 0}, "on_each_pair's_order": {"agree": 0, "disagree": 0, "too_close_to_tell": 1}}, "LAK against r²SCAN": {"on_each_member's_sign": {"agree": 2, "disagree": 0}, "on_each_pair's_order": {"agree": 0, "disagree": 0, "too_close_to_tell": 1}, "mean_difference": 7.5, "mean_absolute_difference_as_percent_of_the_mean_size": 2.9, "mean_absolute_difference_in_changes_between_members_as_percent_of_their_mean_size": null}, "HSE06 against r²SCAN": {"on_each_member's_sign": {"agree": 2, "disagree": 0}, "on_each_pair's_order": {"agree": 0, "disagree": 0, "too_close_to_tell": 1}, "mean_difference": 16.0, "mean_absolute_difference_as_percent_of_the_mean_size": 6.2, "mean_absolute_difference_in_changes_between_members_as_percent_of_their_mean_size": null}}}, {"quantity": "the mean over a film of the size of ¹¹⁵In's C_Q at the nearest metal to an H on metal at charge +1, in MHz", "methods_and_checks": ["Plane-wave PAW DFT in VASP 6.6.1, with the potentials In_d, Ga_d_GW, Zn, O and H, at 450 eV, in a periodic amorphous cell of about 72 metal atoms, made self-consistent at the one k-point (¼, ¼, ¼). Each run begins with a rough one in PBEsol, which in a charged cell gives a BRMIX warning, as it starts from neutral atoms. Every run is a single point at a structure that r²SCAN relaxed in our DFT code, in a cell that a learned potential had quenched. A defect's structure is a minimum from a search about one site. It needn't be the lowest there, nor its charge the stable one. The cell has one defect for about 100 O, and a uniform background cancels any charge. Its O are matched to the perfect film's by the least movement, which also names any vacant site, and a distance from the defect is from the nearest of that site and its H. r²SCAN and LAK are meta-GGAs, and HSE06 is a screened hybrid. A quadrupole coupling, as NMR sees it, is C_Q = eQV_zz/h, where V_zz is the largest principal value in size of the electric field gradient at the nucleus, with the atoms at rest and no spin. η is that tensor's asymmetry, from 0 to 1, and near 1 the sign of C_Q means little. Q is 2.85783 for ²H, −25.58 for ¹⁷O, 772 for ¹¹⁵In, 107 for ⁷¹Ga and 122 for ⁶⁷Zn, in mb (Pyykkö, Mol. Phys. 116, 1328, 2018), the last good to 8%. The cores are frozen, so their polarisation is left out. The atoms described are any H, any hydroxyl's O, the nearest metal to any H on metal and, where electrons are trapped, the nearby metal or pair of metals whose spheres gain most s electrons in r²SCAN. Beside an H, those must also match the metals that hold the electrons in our DFT code. If that leaves no O or no metal, the most changed one is added, which is that within 4 Å whose 1s level the defect moves most, up or down. In, Ga and Zn count as bonded to O within 2.65, 2.35 and 2.5 Å, and to H within 2.45, 2.2 and 2.25, and H to O within 1.3. Against PySCF's r²SCAN with all electrons in 11 small molecules, the gradients at In, Ga and Zn were on average 10 to 12% too small with the usual potentials, and 2 to 4% with semicore ones, which free the next s and p shells. With either they were about 4% too small at O, and 3% too large at H. In four cells of amorphous InGaZnO₄, semicore potentials raised In's by 10%, Ga's by 9% and Zn's by 4%. No value here is corrected for that. In five defects' cells with the usual potentials, a cutoff of 600 eV or four k-points moved an element's in r²SCAN by under 1% on average. No larger cell was tried, and no second code has repeated a film. Against seven measured couplings of Zn, Ga and O in crystalline oxides and hydroxides, r²SCAN's median miss was 20%, which misses our bar of 15%, LAK's 20% and HSE06's 18%. r²SCAN's were 20 to 26% too small at three Ga, 43% at the one Zn, and up to 17% too large at three O. With semicore potentials, which we tried afterwards, its median miss was 18%. We found none at In or H, or in a film. Sites with no such form, which can be most of them, give no value. Two sites that lead to one form count once, and a quantity is over those that have it in all its methods. The methods share their atoms, so they can agree on a difference that is only the sample's scatter."], "members": [{"member": "In:Ga:Zn = 5:1:3, cooled at 10 K/ps", "note": "Over 7 values, with a standard error of about 27. In 2, the form relaxes to another structure in HSE06. In 1, the form leaves a lasting rearrangement of the film.", "r²SCAN": 216.0, "LAK": 214.0, "HSE06": 226.0}, {"member": "In:Ga:Zn = 5:1:6, cooled at 10 K/ps", "note": "Over 7 values, with a standard error of about 39. In 1, the form lies over another that a wider search found at its site. In 2, the form leaves a lasting rearrangement of the film.", "r²SCAN": 280.0, "LAK": 277.0, "HSE06": 293.0}], "agreement": {"margin": 55.0, "all methods": {"on_each_member's_sign": {"agree": 2, "disagree": 0}, "on_each_pair's_order": {"agree": 1, "disagree": 0}}, "LAK against r²SCAN": {"on_each_member's_sign": {"agree": 2, "disagree": 0}, "on_each_pair's_order": {"agree": 1, "disagree": 0}, "mean_difference": -2.5, "mean_absolute_difference_as_percent_of_the_mean_size": 1.0, "mean_absolute_difference_in_changes_between_members_as_percent_of_their_mean_size": 1.6}, "HSE06 against r²SCAN": {"on_each_member's_sign": {"agree": 2, "disagree": 0}, "on_each_pair's_order": {"agree": 1, "disagree": 0}, "mean_difference": 11.5, "mean_absolute_difference_as_percent_of_the_mean_size": 4.6, "mean_absolute_difference_in_changes_between_members_as_percent_of_their_mean_size": 4.7}}}, {"quantity": "the mean over a film of the size of ¹¹⁵In's C_Q at the nearest metal to an H on metal at charge −1 (with two electrons trapped on metals), in MHz", "methods_and_checks": ["Plane-wave PAW DFT in VASP 6.6.1, with the potentials In_d, Ga_d_GW, Zn, O and H, at 450 eV, in a periodic amorphous cell of about 72 metal atoms, made self-consistent at the one k-point (¼, ¼, ¼). Each run begins with a rough one in PBEsol, which in a charged cell gives a BRMIX warning, as it starts from neutral atoms. Every run is a single point at a structure that r²SCAN relaxed in our DFT code, in a cell that a learned potential had quenched. A defect's structure is a minimum from a search about one site. It needn't be the lowest there, nor its charge the stable one. The cell has one defect for about 100 O, and a uniform background cancels any charge. Its O are matched to the perfect film's by the least movement, which also names any vacant site, and a distance from the defect is from the nearest of that site and its H. r²SCAN and LAK are meta-GGAs, and HSE06 is a screened hybrid. A quadrupole coupling, as NMR sees it, is C_Q = eQV_zz/h, where V_zz is the largest principal value in size of the electric field gradient at the nucleus, with the atoms at rest and no spin. η is that tensor's asymmetry, from 0 to 1, and near 1 the sign of C_Q means little. Q is 2.85783 for ²H, −25.58 for ¹⁷O, 772 for ¹¹⁵In, 107 for ⁷¹Ga and 122 for ⁶⁷Zn, in mb (Pyykkö, Mol. Phys. 116, 1328, 2018), the last good to 8%. The cores are frozen, so their polarisation is left out. The atoms described are any H, any hydroxyl's O, the nearest metal to any H on metal and, where electrons are trapped, the nearby metal or pair of metals whose spheres gain most s electrons in r²SCAN. Beside an H, those must also match the metals that hold the electrons in our DFT code. If that leaves no O or no metal, the most changed one is added, which is that within 4 Å whose 1s level the defect moves most, up or down. In, Ga and Zn count as bonded to O within 2.65, 2.35 and 2.5 Å, and to H within 2.45, 2.2 and 2.25, and H to O within 1.3. Against PySCF's r²SCAN with all electrons in 11 small molecules, the gradients at In, Ga and Zn were on average 10 to 12% too small with the usual potentials, and 2 to 4% with semicore ones, which free the next s and p shells. With either they were about 4% too small at O, and 3% too large at H. In four cells of amorphous InGaZnO₄, semicore potentials raised In's by 10%, Ga's by 9% and Zn's by 4%. No value here is corrected for that. In five defects' cells with the usual potentials, a cutoff of 600 eV or four k-points moved an element's in r²SCAN by under 1% on average. No larger cell was tried, and no second code has repeated a film. Against seven measured couplings of Zn, Ga and O in crystalline oxides and hydroxides, r²SCAN's median miss was 20%, which misses our bar of 15%, LAK's 20% and HSE06's 18%. r²SCAN's were 20 to 26% too small at three Ga, 43% at the one Zn, and up to 17% too large at three O. With semicore potentials, which we tried afterwards, its median miss was 18%. We found none at In or H, or in a film. Sites with no such form, which can be most of them, give no value. Two sites that lead to one form count once, and a quantity is over those that have it in all its methods. The methods share their atoms, so they can agree on a difference that is only the sample's scatter."], "members": [{"member": "In:Ga:Zn = 5:1:3, cooled at 10 K/ps", "note": "Over 5 values, with a standard error of about 32. In 4, the form is shallow in r²SCAN, and may ionise in a larger cell. In 5, the form is of a sort that in HSE06 is almost never as stable as charge +1, except in Ga-rich films with no In. In 2, the form lies over another that a wider search found at its site.", "r²SCAN": 257.0, "LAK": 256.0, "HSE06": 271.0}, {"member": "In:Ga:Zn = 5:1:6, cooled at 10 K/ps", "note": "Over 8 values, with a standard error of about 29. In 8, the form is shallow in r²SCAN, and may ionise in a larger cell. In 1, the form leaves a lasting rearrangement of the film. In 6, the form lies over another that a wider search found at its site. In 8, the form is of a sort that in HSE06 is almost never as stable as charge +1, except in Ga-rich films with no In.", "r²SCAN": 250.0, "LAK": 248.0, "HSE06": 261.0}], "agreement": {"margin": 45.0, "all methods": {"on_each_member's_sign": {"agree": 2, "disagree": 0}, "on_each_pair's_order": {"agree": 0, "disagree": 0, "too_close_to_tell": 1}}, "LAK against r²SCAN": {"on_each_member's_sign": {"agree": 2, "disagree": 0}, "on_each_pair's_order": {"agree": 0, "disagree": 0, "too_close_to_tell": 1}, "mean_difference": -1.5, "mean_absolute_difference_as_percent_of_the_mean_size": 0.6, "mean_absolute_difference_in_changes_between_members_as_percent_of_their_mean_size": null}, "HSE06 against r²SCAN": {"on_each_member's_sign": {"agree": 2, "disagree": 0}, "on_each_pair's_order": {"agree": 0, "disagree": 0, "too_close_to_tell": 1}, "mean_difference": 12.5, "mean_absolute_difference_as_percent_of_the_mean_size": 4.9, "mean_absolute_difference_in_changes_between_members_as_percent_of_their_mean_size": null}}}, {"quantity": "the mean over a film of the size of ¹⁷O's C_Q at the most changed O within 4 Å at charge +1, in MHz", "methods_and_checks": ["Plane-wave PAW DFT in VASP 6.6.1, with the potentials In_d, Ga_d_GW, Zn, O and H, at 450 eV, in a periodic amorphous cell of about 72 metal atoms, made self-consistent at the one k-point (¼, ¼, ¼). Each run begins with a rough one in PBEsol, which in a charged cell gives a BRMIX warning, as it starts from neutral atoms. Every run is a single point at a structure that r²SCAN relaxed in our DFT code, in a cell that a learned potential had quenched. A defect's structure is a minimum from a search about one site. It needn't be the lowest there, nor its charge the stable one. The cell has one defect for about 100 O, and a uniform background cancels any charge. Its O are matched to the perfect film's by the least movement, which also names any vacant site, and a distance from the defect is from the nearest of that site and its H. r²SCAN and LAK are meta-GGAs, and HSE06 is a screened hybrid. A quadrupole coupling, as NMR sees it, is C_Q = eQV_zz/h, where V_zz is the largest principal value in size of the electric field gradient at the nucleus, with the atoms at rest and no spin. η is that tensor's asymmetry, from 0 to 1, and near 1 the sign of C_Q means little. Q is 2.85783 for ²H, −25.58 for ¹⁷O, 772 for ¹¹⁵In, 107 for ⁷¹Ga and 122 for ⁶⁷Zn, in mb (Pyykkö, Mol. Phys. 116, 1328, 2018), the last good to 8%. The cores are frozen, so their polarisation is left out. The atoms described are any H, any hydroxyl's O, the nearest metal to any H on metal and, where electrons are trapped, the nearby metal or pair of metals whose spheres gain most s electrons in r²SCAN. Beside an H, those must also match the metals that hold the electrons in our DFT code. If that leaves no O or no metal, the most changed one is added, which is that within 4 Å whose 1s level the defect moves most, up or down. In, Ga and Zn count as bonded to O within 2.65, 2.35 and 2.5 Å, and to H within 2.45, 2.2 and 2.25, and H to O within 1.3. Against PySCF's r²SCAN with all electrons in 11 small molecules, the gradients at In, Ga and Zn were on average 10 to 12% too small with the usual potentials, and 2 to 4% with semicore ones, which free the next s and p shells. With either they were about 4% too small at O, and 3% too large at H. In four cells of amorphous InGaZnO₄, semicore potentials raised In's by 10%, Ga's by 9% and Zn's by 4%. No value here is corrected for that. In five defects' cells with the usual potentials, a cutoff of 600 eV or four k-points moved an element's in r²SCAN by under 1% on average. No larger cell was tried, and no second code has repeated a film. Against seven measured couplings of Zn, Ga and O in crystalline oxides and hydroxides, r²SCAN's median miss was 20%, which misses our bar of 15%, LAK's 20% and HSE06's 18%. r²SCAN's were 20 to 26% too small at three Ga, 43% at the one Zn, and up to 17% too large at three O. With semicore potentials, which we tried afterwards, its median miss was 18%. We found none at In or H, or in a film. Sites with no such form, which can be most of them, give no value. Two sites that lead to one form count once, and a quantity is over those that have it in all its methods. The methods share their atoms, so they can agree on a difference that is only the sample's scatter."], "members": [{"member": "In:Ga:Zn = 5:1:3, cooled at 10 K/ps", "note": "Over 18 values, with a standard error of about 0.31. In 2, the form relaxes to another structure in HSE06. In 2, the form leaves a lasting rearrangement of the film.", "r²SCAN": 3.34, "LAK": 3.14, "HSE06": 3.47}, {"member": "In:Ga:Zn = 5:1:6, cooled at 10 K/ps", "note": "Over 21 values, with a standard error of about 0.29. In 4, the form leaves a lasting rearrangement of the film. In 1, the form lies over another that a wider search found at its site.", "r²SCAN": 3.35, "LAK": 3.13, "HSE06": 3.51}], "agreement": {"margin": 0.44, "all methods": {"on_each_member's_sign": {"agree": 2, "disagree": 0}, "on_each_pair's_order": {"agree": 0, "disagree": 0, "too_close_to_tell": 1}}, "LAK against r²SCAN": {"on_each_member's_sign": {"agree": 2, "disagree": 0}, "on_each_pair's_order": {"agree": 0, "disagree": 0, "too_close_to_tell": 1}, "mean_difference": -0.21, "mean_absolute_difference_as_percent_of_the_mean_size": 6.3, "mean_absolute_difference_in_changes_between_members_as_percent_of_their_mean_size": null}, "HSE06 against r²SCAN": {"on_each_member's_sign": {"agree": 2, "disagree": 0}, "on_each_pair's_order": {"agree": 0, "disagree": 0, "too_close_to_tell": 1}, "mean_difference": 0.145, "mean_absolute_difference_as_percent_of_the_mean_size": 4.3, "mean_absolute_difference_in_changes_between_members_as_percent_of_their_mean_size": null}}}, {"quantity": "the mean over a film of the size of ¹⁷O's C_Q at the most changed O within 4 Å at charge −1 (with two electrons trapped on metals), in MHz", "methods_and_checks": ["Plane-wave PAW DFT in VASP 6.6.1, with the potentials In_d, Ga_d_GW, Zn, O and H, at 450 eV, in a periodic amorphous cell of about 72 metal atoms, made self-consistent at the one k-point (¼, ¼, ¼). Each run begins with a rough one in PBEsol, which in a charged cell gives a BRMIX warning, as it starts from neutral atoms. Every run is a single point at a structure that r²SCAN relaxed in our DFT code, in a cell that a learned potential had quenched. A defect's structure is a minimum from a search about one site. It needn't be the lowest there, nor its charge the stable one. The cell has one defect for about 100 O, and a uniform background cancels any charge. Its O are matched to the perfect film's by the least movement, which also names any vacant site, and a distance from the defect is from the nearest of that site and its H. r²SCAN and LAK are meta-GGAs, and HSE06 is a screened hybrid. A quadrupole coupling, as NMR sees it, is C_Q = eQV_zz/h, where V_zz is the largest principal value in size of the electric field gradient at the nucleus, with the atoms at rest and no spin. η is that tensor's asymmetry, from 0 to 1, and near 1 the sign of C_Q means little. Q is 2.85783 for ²H, −25.58 for ¹⁷O, 772 for ¹¹⁵In, 107 for ⁷¹Ga and 122 for ⁶⁷Zn, in mb (Pyykkö, Mol. Phys. 116, 1328, 2018), the last good to 8%. The cores are frozen, so their polarisation is left out. The atoms described are any H, any hydroxyl's O, the nearest metal to any H on metal and, where electrons are trapped, the nearby metal or pair of metals whose spheres gain most s electrons in r²SCAN. Beside an H, those must also match the metals that hold the electrons in our DFT code. If that leaves no O or no metal, the most changed one is added, which is that within 4 Å whose 1s level the defect moves most, up or down. In, Ga and Zn count as bonded to O within 2.65, 2.35 and 2.5 Å, and to H within 2.45, 2.2 and 2.25, and H to O within 1.3. Against PySCF's r²SCAN with all electrons in 11 small molecules, the gradients at In, Ga and Zn were on average 10 to 12% too small with the usual potentials, and 2 to 4% with semicore ones, which free the next s and p shells. With either they were about 4% too small at O, and 3% too large at H. In four cells of amorphous InGaZnO₄, semicore potentials raised In's by 10%, Ga's by 9% and Zn's by 4%. No value here is corrected for that. In five defects' cells with the usual potentials, a cutoff of 600 eV or four k-points moved an element's in r²SCAN by under 1% on average. No larger cell was tried, and no second code has repeated a film. Against seven measured couplings of Zn, Ga and O in crystalline oxides and hydroxides, r²SCAN's median miss was 20%, which misses our bar of 15%, LAK's 20% and HSE06's 18%. r²SCAN's were 20 to 26% too small at three Ga, 43% at the one Zn, and up to 17% too large at three O. With semicore potentials, which we tried afterwards, its median miss was 18%. We found none at In or H, or in a film. Sites with no such form, which can be most of them, give no value. Two sites that lead to one form count once, and a quantity is over those that have it in all its methods. The methods share their atoms, so they can agree on a difference that is only the sample's scatter."], "members": [{"member": "In:Ga:Zn = 5:1:3, cooled at 10 K/ps", "note": "Over 18 values, with a standard error of about 0.29. In 15, the form is shallow in r²SCAN, and may ionise in a larger cell. In 13, the form lies over another that a wider search found at its site. In 18, the form is of a sort that in HSE06 is almost never as stable as charge +1, except in Ga-rich films with no In.", "r²SCAN": 3.6, "LAK": 3.35, "HSE06": 3.75}, {"member": "In:Ga:Zn = 5:1:6, cooled at 10 K/ps", "note": "Over 28 values, with a standard error of about 0.24. In 23, the form is shallow in r²SCAN, and may ionise in a larger cell. In 28, the form is of a sort that in HSE06 is almost never as stable as charge +1, except in Ga-rich films with no In. In 4, the form leaves a lasting rearrangement of the film. In 18, the form lies over another that a wider search found at its site. In 3, the form relaxes to another structure in HSE06.", "r²SCAN": 3.17, "LAK": 3.01, "HSE06": 3.3}], "agreement": {"margin": 0.41, "all methods": {"on_each_member's_sign": {"agree": 2, "disagree": 0}, "on_each_pair's_order": {"agree": 0, "disagree": 0, "too_close_to_tell": 1}}, "LAK against r²SCAN": {"on_each_member's_sign": {"agree": 2, "disagree": 0}, "on_each_pair's_order": {"agree": 0, "disagree": 0, "too_close_to_tell": 1}, "mean_difference": -0.205, "mean_absolute_difference_as_percent_of_the_mean_size": 6.1, "mean_absolute_difference_in_changes_between_members_as_percent_of_their_mean_size": 20.9}, "HSE06 against r²SCAN": {"on_each_member's_sign": {"agree": 2, "disagree": 0}, "on_each_pair's_order": {"agree": 1, "disagree": 0}, "mean_difference": 0.14, "mean_absolute_difference_as_percent_of_the_mean_size": 4.1, "mean_absolute_difference_in_changes_between_members_as_percent_of_their_mean_size": 4.7}}}, {"quantity": "the mean over a film of the size of ⁶⁷Zn's C_Q at the nearest metal to an H on metal at charge +1, in MHz", "methods_and_checks": ["Plane-wave PAW DFT in VASP 6.6.1, with the potentials In_d, Ga_d_GW, Zn, O and H, at 450 eV, in a periodic amorphous cell of about 72 metal atoms, made self-consistent at the one k-point (¼, ¼, ¼). Each run begins with a rough one in PBEsol, which in a charged cell gives a BRMIX warning, as it starts from neutral atoms. Every run is a single point at a structure that r²SCAN relaxed in our DFT code, in a cell that a learned potential had quenched. A defect's structure is a minimum from a search about one site. It needn't be the lowest there, nor its charge the stable one. The cell has one defect for about 100 O, and a uniform background cancels any charge. Its O are matched to the perfect film's by the least movement, which also names any vacant site, and a distance from the defect is from the nearest of that site and its H. r²SCAN and LAK are meta-GGAs, and HSE06 is a screened hybrid. A quadrupole coupling, as NMR sees it, is C_Q = eQV_zz/h, where V_zz is the largest principal value in size of the electric field gradient at the nucleus, with the atoms at rest and no spin. η is that tensor's asymmetry, from 0 to 1, and near 1 the sign of C_Q means little. Q is 2.85783 for ²H, −25.58 for ¹⁷O, 772 for ¹¹⁵In, 107 for ⁷¹Ga and 122 for ⁶⁷Zn, in mb (Pyykkö, Mol. Phys. 116, 1328, 2018), the last good to 8%. The cores are frozen, so their polarisation is left out. The atoms described are any H, any hydroxyl's O, the nearest metal to any H on metal and, where electrons are trapped, the nearby metal or pair of metals whose spheres gain most s electrons in r²SCAN. Beside an H, those must also match the metals that hold the electrons in our DFT code. If that leaves no O or no metal, the most changed one is added, which is that within 4 Å whose 1s level the defect moves most, up or down. In, Ga and Zn count as bonded to O within 2.65, 2.35 and 2.5 Å, and to H within 2.45, 2.2 and 2.25, and H to O within 1.3. Against PySCF's r²SCAN with all electrons in 11 small molecules, the gradients at In, Ga and Zn were on average 10 to 12% too small with the usual potentials, and 2 to 4% with semicore ones, which free the next s and p shells. With either they were about 4% too small at O, and 3% too large at H. In four cells of amorphous InGaZnO₄, semicore potentials raised In's by 10%, Ga's by 9% and Zn's by 4%. No value here is corrected for that. In five defects' cells with the usual potentials, a cutoff of 600 eV or four k-points moved an element's in r²SCAN by under 1% on average. No larger cell was tried, and no second code has repeated a film. Against seven measured couplings of Zn, Ga and O in crystalline oxides and hydroxides, r²SCAN's median miss was 20%, which misses our bar of 15%, LAK's 20% and HSE06's 18%. r²SCAN's were 20 to 26% too small at three Ga, 43% at the one Zn, and up to 17% too large at three O. With semicore potentials, which we tried afterwards, its median miss was 18%. We found none at In or H, or in a film. Sites with no such form, which can be most of them, give no value. Two sites that lead to one form count once, and a quantity is over those that have it in all its methods. The methods share their atoms, so they can agree on a difference that is only the sample's scatter."], "members": [{"member": "In:Ga:Zn = 5:1:3, cooled at 10 K/ps", "note": "Over 6 values, with a standard error of about 4.0. In 1, the form leaves a lasting rearrangement of the film.", "r²SCAN": 20.4, "LAK": 20.8, "HSE06": 21.0}, {"member": "In:Ga:Zn = 5:1:6, cooled at 10 K/ps", "note": "Over 8 values, with a standard error of about 1.8. In 2, the form leaves a lasting rearrangement of the film.", "r²SCAN": 16.8, "LAK": 17.0, "HSE06": 17.3}], "agreement": {"margin": 5.6, "all methods": {"on_each_member's_sign": {"agree": 2, "disagree": 0}, "on_each_pair's_order": {"agree": 0, "disagree": 0, "too_close_to_tell": 1}}, "LAK against r²SCAN": {"on_each_member's_sign": {"agree": 2, "disagree": 0}, "on_each_pair's_order": {"agree": 0, "disagree": 0, "too_close_to_tell": 1}, "mean_difference": 0.3, "mean_absolute_difference_as_percent_of_the_mean_size": 1.6, "mean_absolute_difference_in_changes_between_members_as_percent_of_their_mean_size": null}, "HSE06 against r²SCAN": {"on_each_member's_sign": {"agree": 2, "disagree": 0}, "on_each_pair's_order": {"agree": 0, "disagree": 0, "too_close_to_tell": 1}, "mean_difference": 0.55, "mean_absolute_difference_as_percent_of_the_mean_size": 3.0, "mean_absolute_difference_in_changes_between_members_as_percent_of_their_mean_size": null}}}, {"quantity": "the mean over a film of the size of ⁶⁷Zn's C_Q at the nearest metal to an H on metal at charge −1 (with two electrons trapped on metals), in MHz", "methods_and_checks": ["Plane-wave PAW DFT in VASP 6.6.1, with the potentials In_d, Ga_d_GW, Zn, O and H, at 450 eV, in a periodic amorphous cell of about 72 metal atoms, made self-consistent at the one k-point (¼, ¼, ¼). Each run begins with a rough one in PBEsol, which in a charged cell gives a BRMIX warning, as it starts from neutral atoms. Every run is a single point at a structure that r²SCAN relaxed in our DFT code, in a cell that a learned potential had quenched. A defect's structure is a minimum from a search about one site. It needn't be the lowest there, nor its charge the stable one. The cell has one defect for about 100 O, and a uniform background cancels any charge. Its O are matched to the perfect film's by the least movement, which also names any vacant site, and a distance from the defect is from the nearest of that site and its H. r²SCAN and LAK are meta-GGAs, and HSE06 is a screened hybrid. A quadrupole coupling, as NMR sees it, is C_Q = eQV_zz/h, where V_zz is the largest principal value in size of the electric field gradient at the nucleus, with the atoms at rest and no spin. η is that tensor's asymmetry, from 0 to 1, and near 1 the sign of C_Q means little. Q is 2.85783 for ²H, −25.58 for ¹⁷O, 772 for ¹¹⁵In, 107 for ⁷¹Ga and 122 for ⁶⁷Zn, in mb (Pyykkö, Mol. Phys. 116, 1328, 2018), the last good to 8%. The cores are frozen, so their polarisation is left out. The atoms described are any H, any hydroxyl's O, the nearest metal to any H on metal and, where electrons are trapped, the nearby metal or pair of metals whose spheres gain most s electrons in r²SCAN. Beside an H, those must also match the metals that hold the electrons in our DFT code. If that leaves no O or no metal, the most changed one is added, which is that within 4 Å whose 1s level the defect moves most, up or down. In, Ga and Zn count as bonded to O within 2.65, 2.35 and 2.5 Å, and to H within 2.45, 2.2 and 2.25, and H to O within 1.3. Against PySCF's r²SCAN with all electrons in 11 small molecules, the gradients at In, Ga and Zn were on average 10 to 12% too small with the usual potentials, and 2 to 4% with semicore ones, which free the next s and p shells. With either they were about 4% too small at O, and 3% too large at H. In four cells of amorphous InGaZnO₄, semicore potentials raised In's by 10%, Ga's by 9% and Zn's by 4%. No value here is corrected for that. In five defects' cells with the usual potentials, a cutoff of 600 eV or four k-points moved an element's in r²SCAN by under 1% on average. No larger cell was tried, and no second code has repeated a film. Against seven measured couplings of Zn, Ga and O in crystalline oxides and hydroxides, r²SCAN's median miss was 20%, which misses our bar of 15%, LAK's 20% and HSE06's 18%. r²SCAN's were 20 to 26% too small at three Ga, 43% at the one Zn, and up to 17% too large at three O. With semicore potentials, which we tried afterwards, its median miss was 18%. We found none at In or H, or in a film. Sites with no such form, which can be most of them, give no value. Two sites that lead to one form count once, and a quantity is over those that have it in all its methods. The methods share their atoms, so they can agree on a difference that is only the sample's scatter."], "members": [{"member": "In:Ga:Zn = 5:1:3, cooled at 10 K/ps", "note": "Over 10 values, with a standard error of about 1.4. In 8, the form is shallow in r²SCAN, and may ionise in a larger cell. In 8, the form lies over another that a wider search found at its site. In 10, the form is of a sort that in HSE06 is almost never as stable as charge +1, except in Ga-rich films with no In.", "r²SCAN": 14.9, "LAK": 15.1, "HSE06": 15.2}, {"member": "In:Ga:Zn = 5:1:6, cooled at 10 K/ps", "note": "Over 13 values, with a standard error of about 1.7. In 9, the form is shallow in r²SCAN, and may ionise in a larger cell. In 13, the form is of a sort that in HSE06 is almost never as stable as charge +1, except in Ga-rich films with no In. In 2, the form leaves a lasting rearrangement of the film. In 8, the form lies over another that a wider search found at its site. In 2, the form relaxes to another structure in HSE06.", "r²SCAN": 18.6, "LAK": 18.8, "HSE06": 19.2}], "agreement": {"margin": 2.4, "all methods": {"on_each_member's_sign": {"agree": 2, "disagree": 0}, "on_each_pair's_order": {"agree": 1, "disagree": 0}}, "LAK against r²SCAN": {"on_each_member's_sign": {"agree": 2, "disagree": 0}, "on_each_pair's_order": {"agree": 1, "disagree": 0}, "mean_difference": 0.2, "mean_absolute_difference_as_percent_of_the_mean_size": 1.2, "mean_absolute_difference_in_changes_between_members_as_percent_of_their_mean_size": 0.0}, "HSE06 against r²SCAN": {"on_each_member's_sign": {"agree": 2, "disagree": 0}, "on_each_pair's_order": {"agree": 1, "disagree": 0}, "mean_difference": 0.45, "mean_absolute_difference_as_percent_of_the_mean_size": 2.7, "mean_absolute_difference_in_changes_between_members_as_percent_of_their_mean_size": 8.1}}}, {"quantity": "the mean over a film of the size of ⁷¹Ga's C_Q at a metal with a share of the trapped electrons at charge −1 (with two electrons trapped on metals), in MHz", "methods_and_checks": ["Plane-wave PAW DFT in VASP 6.6.1, with the potentials In_d, Ga_d_GW, Zn, O and H, at 450 eV, in a periodic amorphous cell of about 72 metal atoms, made self-consistent at the one k-point (¼, ¼, ¼). Each run begins with a rough one in PBEsol, which in a charged cell gives a BRMIX warning, as it starts from neutral atoms. Every run is a single point at a structure that r²SCAN relaxed in our DFT code, in a cell that a learned potential had quenched. A defect's structure is a minimum from a search about one site. It needn't be the lowest there, nor its charge the stable one. The cell has one defect for about 100 O, and a uniform background cancels any charge. Its O are matched to the perfect film's by the least movement, which also names any vacant site, and a distance from the defect is from the nearest of that site and its H. r²SCAN and LAK are meta-GGAs, and HSE06 is a screened hybrid. A quadrupole coupling, as NMR sees it, is C_Q = eQV_zz/h, where V_zz is the largest principal value in size of the electric field gradient at the nucleus, with the atoms at rest and no spin. η is that tensor's asymmetry, from 0 to 1, and near 1 the sign of C_Q means little. Q is 2.85783 for ²H, −25.58 for ¹⁷O, 772 for ¹¹⁵In, 107 for ⁷¹Ga and 122 for ⁶⁷Zn, in mb (Pyykkö, Mol. Phys. 116, 1328, 2018), the last good to 8%. The cores are frozen, so their polarisation is left out. The atoms described are any H, any hydroxyl's O, the nearest metal to any H on metal and, where electrons are trapped, the nearby metal or pair of metals whose spheres gain most s electrons in r²SCAN. Beside an H, those must also match the metals that hold the electrons in our DFT code. If that leaves no O or no metal, the most changed one is added, which is that within 4 Å whose 1s level the defect moves most, up or down. In, Ga and Zn count as bonded to O within 2.65, 2.35 and 2.5 Å, and to H within 2.45, 2.2 and 2.25, and H to O within 1.3. Against PySCF's r²SCAN with all electrons in 11 small molecules, the gradients at In, Ga and Zn were on average 10 to 12% too small with the usual potentials, and 2 to 4% with semicore ones, which free the next s and p shells. With either they were about 4% too small at O, and 3% too large at H. In four cells of amorphous InGaZnO₄, semicore potentials raised In's by 10%, Ga's by 9% and Zn's by 4%. No value here is corrected for that. In five defects' cells with the usual potentials, a cutoff of 600 eV or four k-points moved an element's in r²SCAN by under 1% on average. No larger cell was tried, and no second code has repeated a film. Against seven measured couplings of Zn, Ga and O in crystalline oxides and hydroxides, r²SCAN's median miss was 20%, which misses our bar of 15%, LAK's 20% and HSE06's 18%. r²SCAN's were 20 to 26% too small at three Ga, 43% at the one Zn, and up to 17% too large at three O. With semicore potentials, which we tried afterwards, its median miss was 18%. We found none at In or H, or in a film. Sites with no such form, which can be most of them, give no value. Two sites that lead to one form count once, and a quantity is over those that have it in all its methods. The methods share their atoms, so they can agree on a difference that is only the sample's scatter."], "members": [{"member": "In:Ga:Zn = 5:1:3, cooled at 10 K/ps", "note": "Over 4 values, with a standard error of about 1.2. In 3, the form is shallow in r²SCAN, and may ionise in a larger cell. In 2, the form lies over another that a wider search found at its site. In 4, the form is of a sort that in HSE06 is almost never as stable as charge +1, except in Ga-rich films with no In.", "r²SCAN": 16.2, "LAK": 16.4, "HSE06": 16.8}, {"member": "In:Ga:Zn = 5:1:6, cooled at 10 K/ps", "note": "Over 5 values, with a standard error of about 6.3. In 5, the form is shallow in r²SCAN, and may ionise in a larger cell. In 5, the form is of a sort that in HSE06 is almost never as stable as charge +1, except in Ga-rich films with no In. In 3, the form lies over another that a wider search found at its site.", "r²SCAN": 26.6, "LAK": 27.9, "HSE06": 28.0}], "agreement": {"margin": 8.9, "all methods": {"on_each_member's_sign": {"agree": 2, "disagree": 0}, "on_each_pair's_order": {"agree": 1, "disagree": 0}}, "LAK against r²SCAN": {"on_each_member's_sign": {"agree": 2, "disagree": 0}, "on_each_pair's_order": {"agree": 1, "disagree": 0}, "mean_difference": 0.75, "mean_absolute_difference_as_percent_of_the_mean_size": 3.5, "mean_absolute_difference_in_changes_between_members_as_percent_of_their_mean_size": 10.6}, "HSE06 against r²SCAN": {"on_each_member's_sign": {"agree": 2, "disagree": 0}, "on_each_pair's_order": {"agree": 1, "disagree": 0}, "mean_difference": 1.0, "mean_absolute_difference_as_percent_of_the_mean_size": 4.7, "mean_absolute_difference_in_changes_between_members_as_percent_of_their_mean_size": 7.7}}}, {"quantity": "the mean over a film of the size of ⁷¹Ga's C_Q at the nearest metal to an H on metal at charge +1, in MHz", "methods_and_checks": ["Plane-wave PAW DFT in VASP 6.6.1, with the potentials In_d, Ga_d_GW, Zn, O and H, at 450 eV, in a periodic amorphous cell of about 72 metal atoms, made self-consistent at the one k-point (¼, ¼, ¼). Each run begins with a rough one in PBEsol, which in a charged cell gives a BRMIX warning, as it starts from neutral atoms. Every run is a single point at a structure that r²SCAN relaxed in our DFT code, in a cell that a learned potential had quenched. A defect's structure is a minimum from a search about one site. It needn't be the lowest there, nor its charge the stable one. The cell has one defect for about 100 O, and a uniform background cancels any charge. Its O are matched to the perfect film's by the least movement, which also names any vacant site, and a distance from the defect is from the nearest of that site and its H. r²SCAN and LAK are meta-GGAs, and HSE06 is a screened hybrid. A quadrupole coupling, as NMR sees it, is C_Q = eQV_zz/h, where V_zz is the largest principal value in size of the electric field gradient at the nucleus, with the atoms at rest and no spin. η is that tensor's asymmetry, from 0 to 1, and near 1 the sign of C_Q means little. Q is 2.85783 for ²H, −25.58 for ¹⁷O, 772 for ¹¹⁵In, 107 for ⁷¹Ga and 122 for ⁶⁷Zn, in mb (Pyykkö, Mol. Phys. 116, 1328, 2018), the last good to 8%. The cores are frozen, so their polarisation is left out. The atoms described are any H, any hydroxyl's O, the nearest metal to any H on metal and, where electrons are trapped, the nearby metal or pair of metals whose spheres gain most s electrons in r²SCAN. Beside an H, those must also match the metals that hold the electrons in our DFT code. If that leaves no O or no metal, the most changed one is added, which is that within 4 Å whose 1s level the defect moves most, up or down. In, Ga and Zn count as bonded to O within 2.65, 2.35 and 2.5 Å, and to H within 2.45, 2.2 and 2.25, and H to O within 1.3. Against PySCF's r²SCAN with all electrons in 11 small molecules, the gradients at In, Ga and Zn were on average 10 to 12% too small with the usual potentials, and 2 to 4% with semicore ones, which free the next s and p shells. With either they were about 4% too small at O, and 3% too large at H. In four cells of amorphous InGaZnO₄, semicore potentials raised In's by 10%, Ga's by 9% and Zn's by 4%. No value here is corrected for that. In five defects' cells with the usual potentials, a cutoff of 600 eV or four k-points moved an element's in r²SCAN by under 1% on average. No larger cell was tried, and no second code has repeated a film. Against seven measured couplings of Zn, Ga and O in crystalline oxides and hydroxides, r²SCAN's median miss was 20%, which misses our bar of 15%, LAK's 20% and HSE06's 18%. r²SCAN's were 20 to 26% too small at three Ga, 43% at the one Zn, and up to 17% too large at three O. With semicore potentials, which we tried afterwards, its median miss was 18%. We found none at In or H, or in a film. Sites with no such form, which can be most of them, give no value. Two sites that lead to one form count once, and a quantity is over those that have it in all its methods. The methods share their atoms, so they can agree on a difference that is only the sample's scatter."], "members": [{"member": "In:Ga:Zn = 5:1:3, cooled at 10 K/ps", "note": "Over 5 values, with a standard error of about 2.8.", "r²SCAN": 16.5, "LAK": 16.5, "HSE06": 17.3}, {"member": "In:Ga:Zn = 5:1:6, cooled at 10 K/ps", "note": "Over 6 values, with a standard error of about 1.1.", "r²SCAN": 16.3, "LAK": 16.3, "HSE06": 17.0}], "agreement": {"margin": 4.0, "all methods": {"on_each_member's_sign": {"agree": 2, "disagree": 0}, "on_each_pair's_order": {"agree": 0, "disagree": 0, "too_close_to_tell": 1}}, "LAK against r²SCAN": {"on_each_member's_sign": {"agree": 2, "disagree": 0}, "on_each_pair's_order": {"agree": 0, "disagree": 0, "too_close_to_tell": 1}, "mean_difference": 0.0, "mean_absolute_difference_as_percent_of_the_mean_size": 0.0, "mean_absolute_difference_in_changes_between_members_as_percent_of_their_mean_size": null}, "HSE06 against r²SCAN": {"on_each_member's_sign": {"agree": 2, "disagree": 0}, "on_each_pair's_order": {"agree": 0, "disagree": 0, "too_close_to_tell": 1}, "mean_difference": 0.75, "mean_absolute_difference_as_percent_of_the_mean_size": 4.6, "mean_absolute_difference_in_changes_between_members_as_percent_of_their_mean_size": null}}}]}